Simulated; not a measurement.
{"formula": "C14H12O5S", "space_group": "P-1", "property": "band gap under pressure", "method": {"name": "r²SCAN+rVV10, from cells of slightly less and more volume with the shape and atoms relaxed, at 0 K", "program": "dft", "known_error": "In our tests of r²SCAN on nine mostly stiff crystals without moments, the gap's dE/d ln V was on average 1.0 eV from the measured one and its dE/dP 7 meV per GPa, though a soft crystal's error per GPa can be many times that."}, "notes": ["Its molecules, chains or layers are only weakly bound to one another, so the modulus, and any slope per GPa, is rough.", "The remaining notes are on the crystal's structure and ground state.", "In a crystal of molecules, the gap in r²SCAN+rVV10 was typically 35 to 45% narrower than by G₀W₀ in our tests."], "values": {"gap_slope_with_pressure_meV_per_GPa": -119, "gap_slope_with_log_volume_eV": 1.28, "least_direct_gap_slope_with_log_volume_eV": 1.25, "hydrostatic_bulk_modulus_GPa": 10.7}, "structure": {"cell": {"a": 7.711, "b": 8.083, "c": 11.531, "alpha": 103.28, "beta": 109.76, "gamma": 100.71}, "sites": [["C", "2i", 0.0379, 0.1081, 0.1905], ["C", "2i", 0.0565, 0.7962, 0.6323], ["C", "2i", 0.0884, 0.8276, 0.7626], ["C", "2i", 0.0991, 0.1676, 0.4518], ["C", "2i", 0.1957, 0.0767, 0.2766], ["C", "2i", 0.223, 0.5008, 0.0137], ["C", "2i", 0.2269, 0.1037, 0.4066], ["C", "2i", 0.2552, 0.5444, 0.1437], ["C", "2i", 0.2435, 0.315, 0.8177], ["C", "2i", 0.2816, 0.3624, 0.9557], ["C", "2i", 0.3034, 0.6031, 0.4043], ["C", "2i", 0.3492, 0.4504, 0.22], ["C", "2i", 0.3771, 0.2682, 0.0312], ["C", "2i", 0.4085, 0.3116, 0.1606], ["H", "2i", 0.0149, 0.0857, 0.0896], ["H", "2i", 0.1221, 0.1936, 0.553], ["H", "2i", 0.1543, 0.7437, 0.5963], ["H", "2i", 0.1469, 0.5585, 0.3541], ["H", "2i", 0.1516, 0.5744, 0.955], ["H", "2i", 0.2101, 0.8, 0.8278], ["H", "2i", 0.2057, 0.6496, 0.1864], ["H", "2i", 0.2992, 0.2059, 0.7814], ["H", "2i", 0.348, 0.6025, 0.5042], ["H", "2i", 0.3491, 0.0761, 0.4711], ["H", "2i", 0.3592, 0.7359, 0.4017], ["H", "2i", 0.4251, 0.1609, 0.9886], ["O", "2i", 0.1561, 0.3866, 0.7442], ["O", "2i", 0.287, 0.9233, 0.0892], ["O", "2i", 0.3869, 0.4809, 0.346], ["O", "2i", 0.5011, 0.2191, 0.2386], ["O", "2i", 0.5057, 0.9694, 0.3169], ["S", "2i", 0.3729, 0.0257, 0.2244]], "relaxed_in": "r²SCAN+rVV10", "starting_structure": "a measured one from the Crystallography Open Database"}, "ground_state": {"method": "r²SCAN+rVV10", "program": "dft", "energy_above_hull_meV_per_atom": 269, "band_gap_eV": 3.22, "magnetic_order": "none"}, "notes_on_the_results": {"notes": ["With 2% less and more volume (steps of 0.02 in ln V), and the shape and atoms relaxed, the pressure changes by +0.23 and −0.20 GPa, which is a bulk modulus of 10.7 GPa. Each 1% of volume changes a by 0.35%, b by 0.31% and c by 0.31%, and the angles too.", "The r²SCAN+rVV10 gap changes by −25 meV when squeezed and by +26 meV when stretched, so dE/d ln V is 1.28 eV and dE/dP is −118.9 meV per GPa.", "The least direct gap changes by −25 meV when squeezed and by +25 meV when stretched, so its dE/d ln V is 1.25 eV and its dE/dP is −116.4 meV per GPa.", "The remaining notes are on the crystal's structure and ground state.", "Its volume ends 7% smaller than in the measured structure from which it began. The calculation leaves out thermal and zero-point expansion."]}, "run_times": {"this_property": ["r²SCAN+rVV10 relaxation in a fixed cell, 11 runs (64 atoms, 72 k-points): from 69 s (1 step) to 5.2 min (11 steps) on 16 vCPUs (Intel Xeon), summing to 26 min.", "r²SCAN+rVV10 single point with band energies, 3 runs (64 atoms, 18 k-points, bands at 38 k-points): 19 to 27 s each on 16 vCPUs (Intel Xeon), summing to 71 s.", "Together these used 7.2 vCPU-hours."]}}